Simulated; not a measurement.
{"formula": "LaFe12O19", "space_group": "P6_3/mmc", "property": "Bader charges", "method": {"name": "r²SCAN+U (U = 2.5 eV on Fe), with Bader's analysis of the density", "program": "our DFT code", "known_error": "In our tests on over 100 crystals, our DFT code's and VASP's mean charges of an element differed by 0.01 e in the median, and by about 0.3 e at most, in perchlorates, where our DFT code's match a calculation with all the electrons."}, "notes": ["Sites are numbered by element in the order of the structure's list, and are given only where an element's atoms differ by 0.05 e or more.", "A Bader charge is not an oxidation state: in a salt it's usually smaller, and in an alloy it also counts how the atoms share the space.", "Our own script averages the atoms' charges, and gives any maximum of the density on a bond between two like atoms of a non-metal or metalloid to those atoms.", "The remaining notes are on the crystal's structure and ground state.", "In our tests on oxides, the gap in r²SCAN with a U missed measured ones by 0.5 eV on average, and was about as often too wide as too narrow.", "r²SCAN+U can choose the wrong magnetic order, or give one to a crystal that really has none."], "structure": {"cell": {"a": 5.913, "c": 22.806}, "sites": [["La", "2c", "1/3", "2/3", 0.25], ["Fe", "2a", 0, 0, 0], ["Fe", "2b", 0, 0, 0.25], ["Fe", "4f", "1/3", "2/3", 0.5279], ["Fe", "4f", "1/3", "2/3", 0.6897], ["Fe", "12k", 0.1676, 0.3352, 0.1087], ["O", "4e", 0, 0, 0.1539], ["O", "4f", "1/3", "2/3", 0.0563], ["O", "6h", 0.8182, 0.6364, 0.25], ["O", "12k", 0.1611, 0.3222, 0.5561], ["O", "12k", 0.4899, 0.9798, 0.1558]], "relaxed_in": "r²SCAN+U (U = 2.5 eV on Fe)", "starting_structure": "a calculated one from the Materials Project"}, "values": {"mean_charges_e": {"La": 2.23, "Fe": 1.85, "O": -1.29}, "charges_of_unlike_sites_e": {"Fe1": 1.5, "Fe2": 1.82, "Fe3": 1.81, "Fe4": 1.92, "Fe5": 1.91}, "mean_basin_volumes_Å3": {"La": 18.8, "Fe": 8.0, "O": 12.1}}, "ground_state": {"method": "r²SCAN+U", "program": "our DFT code", "energy_above_hull_meV_per_atom": 24, "magnetic_order": "ferrimagnetic"}, "run_times": {"this_property": ["Our DFT code, r²SCAN+U single point with Bader charges (64 atoms, 98 k-points, spin-polarised): 3.5 min on 16 vCPUs (AMD EPYC)."]}}